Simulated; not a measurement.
{"formula": "Hf2NiB2", "space_group": "Cmmm", "property": "electric field gradients and quadrupole couplings", "method": {"name": "r²SCAN", "program": "our DFT code", "known_error": "In our tests on 74 crystals, none a known magnet or with a U, 83 quadrupole couplings lay typically 10% from the measured ones, but small ones can be far off, and in four salts with nearly degenerate d orbitals Fe's Mössbauer splittings were mostly 1.6 to 3 times too large."}, "notes": ["The gradients are for atoms at rest. Vzz is the tensor's principal value of largest size. A coupling is the size of eQVzz/h, for the isotope's tabulated quadrupole moment Q (Stone, IAEA, INDC(NDS)-0833, 2021).", "Spin–orbit coupling is left out, which can move the gradients at and beside Hf. In our tests it moved some heavy elements' by next to nothing, and Bi's in Bi₂Se₃ by over half.", "The gradient at Ni is less sure than the known error says. In our repeats of gradients over 0.3 × 10²¹ V/m² that passed our other checks, our DFT code's and VASP's sizes differed by over a quarter at 17 of 48 sites of Ni and 12 of 44 of Ir, against 4% of all others.", "The gradients are those of the magnetic state, whose order, uneven filling of the orbitals or slight distortion can give a site a gradient or an asymmetry that the structure's symmetry forbids. Where it makes a site's atoms differ, the largest is given. An NQR line leaves out the hyperfine field of that order, which would split it."], "caution": "Some of these results are doubtful; see the notes after them.", "structure": {"cell": {"a": 3.139, "b": 11.361, "c": 3.458}, "sites": [["Hf", "4i", 0, 0.1344, 0], ["Ni", "2c", 0.5, 0, 0.5], ["B", "4j", 0, 0.2911, 0.5]], "relaxed_in": "r²SCAN", "starting_structure": "a calculated one from the Open Quantum Materials Database"}, "values": {"sites": {"Hf": {"Vzz_1e21_V_per_m2": -6.85, "asymmetry": 0.01, "isotope": "177Hf", "quadrupole_coupling_size_MHz": 558, "highest_NQR_line_MHz": 120}, "Ni": {"Vzz_1e21_V_per_m2": -2.68, "asymmetry": 0.2, "isotope": "61Ni", "quadrupole_coupling_size_MHz": 10.5, "highest_NQR_line_MHz": 5.28}, "B": {"Vzz_1e21_V_per_m2": 0.33, "asymmetry": 0.59, "Vzz_axis": "along b", "isotope": "11B", "quadrupole_coupling_size_MHz": 0.32, "highest_NQR_line_MHz": 0.169}}}, "ground_state": {"method": "r²SCAN", "program": "our DFT code", "energy_above_hull_meV_per_atom": 90, "magnetic_order": "antiferromagnetic"}, "notes_on_the_results": {"notes": ["By Löwdin's projections, B's p orbital along the axis of Vzz holds 0.92 electrons, and the two across it 0.90 each on average. These counts move charge from anions to cations, so they compare only between sites with like neighbours, and to about 0.03 electron. In our tests an imbalance of under 0.2 electron followed the gradient poorly.", "At Hf and Ni, a coarser mesh of k-points may change the gradient by up to a quarter, or by 0.04 × 10²¹ V/m² where it is small.", "The remaining notes are on the crystal's structure and ground state.", "Only some starts reach its moments, and DFT often gives such a metal moments that the real one lacks, so this one's may not be real."]}, "run_times": {"this_property": ["Our DFT code, r²SCAN single point with electric field gradients, 2 runs (10 atoms, spin-polarised): 2.5 min (1,600 k-points) and 4.0 min (3,072 k-points) on 16 vCPUs (Intel Xeon).", "Our DFT code, r²SCAN single point (10 atoms, 864 k-points, spin-polarised): 40 s on 16 vCPUs (AMD EPYC).", "Together these used 1.9 vCPU-hours."]}}